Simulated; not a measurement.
{"formula": "Ba3SrAg", "space_group": "Cm", "property": "plasma frequency and Fermi velocity", "method": {"name": "r²SCAN", "program": "The DFT code and BoltzTraP2 26.3.1", "known_error": "In our tests on 28 metals, its plasma frequencies missed the measured ones by 13% in the median and were mostly too high, most of all in the magnets Fe and FeSn, at 1.7 and 2.6 times the measured."}, "notes": ["BoltzTraP2 interpolated the bands from 946 irreducible k-points. The sums over the Fermi surface are at 300 K, without spin–orbit coupling. The plasma frequency is Drude's, unscreened. All electrons are taken to have one mean free path λ, which isn't calculated. Correlations that make electrons heavier are left out.", "These are the figures of the magnetic order that is given, and can change much with that order.", "The remaining notes are on the crystal's structure and ground state.", "r²SCAN can give a metal moments that are too large, or that the real one lacks, and can choose the wrong order."], "structure": {"cell": {"a": 15.148, "b": 4.666, "c": 15.385, "beta": 110.03}, "sites": [["Ba", "2a", 0, 0, 0], ["Ba", "2a", 0.0167, 0, 0.3778], ["Ba", "2a", 0.2182, 0, 0.8578], ["Ba", "2a", 0.3359, 0, 0.14], ["Ba", "2a", 0.667, 0, 0.2424], ["Ba", "2a", 0.6813, 0, 0.6097], ["Sr", "2a", 0.3478, 0, 0.4776], ["Sr", "2a", 0.4625, 0, 0.7507], ["Ag", "2a", 0.0059, 0, 0.6128], ["Ag", "2a", 0.6686, 0, 0.9998]], "relaxed_in": "r²SCAN", "starting_structure": "a calculated one from the Alexandria database"}, "values": {"plasma_frequency_eV": 1.32, "rms_fermi_velocity_1e5_m_per_s": 2.15, "resistivity_times_mean_free_path_1e-16_ohm_m2": 68.2, "lowest_plasma_frequency_eV": 1.14, "highest_plasma_frequency_eV": 1.51, "resistivity_times_mean_free_path_along_best_axis_1e-16_ohm_m2": 51.2, "resistivity_times_mean_free_path_along_worst_axis_1e-16_ohm_m2": 86.7, "spin_polarisation_of_current_percent": 12}, "ground_state": {"method": "r²SCAN", "program": "dft", "energy_above_hull_meV_per_atom": 16, "magnetic_order": "ferromagnetic"}, "notes_on_the_results": {"notes": ["The plasma frequency is 1.51 eV at 16° from a, 1.27 along b and 1.14 at 16° from the normal to the ab plane, with a root mean square of 1.32.", "The resistivity times λ is 51.2 × 10⁻¹⁶ Ω m² at 18° from a, 77.4 along b and 86.7 at 18° from the normal to the ab plane, with a harmonic mean of 68.2.", "The mean plasma frequency is 0.99 eV for the majority spin and 0.87 eV for the minority spin, which add in squares. In these sums the two spins have 0.37 and 0.36 states per eV and atom, with root-mean-square velocities of 2.25 and 2.05 × 10⁵ m/s. With one relaxation time, the current's spin polarisation is 12%, in favour of the majority spin."]}, "run_times": {"this_property": ["r²SCAN single point with band energies, 8 runs (10 atoms, 225 k-points, spin-polarised): from 2.2 min (bands at 48 k-points) to 3.9 min (bands at 313 k-points) on 16 vCPUs (AMD EPYC), summing to 26 min.", "BoltzTraP2, band interpolation and Boltzmann transport, 4 runs (10 atoms, 16 bands): from 3 s (48 irreducible k-points) to 8 s (946 irreducible k-points) on 4 vCPUs (AMD EPYC), summing to 17 s.", "Together these used 7.0 vCPU-hours."]}}